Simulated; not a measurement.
{"formula": "TiMnCoGa", "space_group": "Pmmm", "property": "optical response and colour of a metal", "method": {"name": "r²SCAN", "program": "dft", "known_error": "In our tests on 21 metals, its reflectance near 633 nm missed the measured one by 4 percentage points in the median, but by 19 to 28 in copper, TiN and AuAl₂, and in an earlier test by 38 in VN."}, "notes": ["The spectrum is that of independent particles, without local fields or spin–orbit coupling. The free electrons' damping isn't calculated, but taken as 0.1 eV. The transitions between bands are smeared by 0.1 eV, and their lifetimes, which would smooth peaks and dips, are left out.", "A reflectance is a flat surface's at normal incidence, and the colour is that of its mirror reflection in daylight. They and ε are means over polarisations. The film is free-standing and has that mean ε, and the sunlight is AM1.5G. The sphere is far smaller than the wavelength, and a value for a range is a mean over photon energy.", "These are the figures of the magnetic order that is given, and can change much with that order. The plasma energy and colour can be far off if the moments are false.", "The lowest plasmon is taken as the first energy at which ε₁ rises through zero with an ε₂ under 2, or under 5 if that zero is sharp. The strongest peak of energy loss can lie far higher. Over 8 eV ε₁ often grazes zero, so the plasmon can be many eV wide, and another zero could have counted. Its energy hasn't been tested against measurement.", "The remaining notes are on the crystal's structure and ground state.", "r²SCAN puts the magnetic metals Cr, Fe and Co too low in energy beside many of their compounds, so one that has been made can seem unstable, most of all where that element is among its competing phases.", "r²SCAN can give a metal moments that are too large, or that the real one lacks, and can choose the wrong order."], "structure": {"cell": {"a": 3.28, "b": 4.035, "c": 3.966}, "sites": [["Ti", "1a", 0, 0, 0], ["Mn", "1f", 0.5, 0.5, 0], ["Co", "1d", 0.5, 0, 0.5], ["Ga", "1g", 0, 0.5, 0.5]], "relaxed_in": "r²SCAN", "starting_structure": "a calculated one from the Alexandria database"}, "values": {"unscreened_plasma_energy_of_free_electrons_eV": 2.01, "least_unscreened_plasma_energy_over_polarisations_eV": 1.74, "polarisation_of_plasmon_and_onset": "along a", "lowest_plasmon_eV": 17.42, "interband_onset_eV": null, "reflectance_percent": {"450 nm": 54, "550 nm": 54, "633 nm": 55, "650 nm": 55}, "permittivity_at_633_nm": {"ε1": 3.8, "ε2": 25}, "interband_ε2": {"0.5 eV": 37, "0.75 eV": 33, "1 eV": 38, "1.25 eV": 43, "1.5 eV": 33, "2 eV": 24, "3 eV": 21, "5 eV": 9.6}, "colour_CIELAB": {"L*": 78, "a*": 0, "b*": 0, "C*": 0}, "sunlight_absorbed_by_an_opaque_piece_percent": 43, "daylight_through_a_10_nm_film_percent": 18, "width_of_hyperbolic_range_eV": 0.0, "absorption_of_a_small_sphere_in_water_um2_per_um3": {"400 to 700 nm": 11, "700 to 1350 nm": 3.5}, "mean_interband_ε2_from_800_to_2500_nm": 37}, "ground_state": {"method": "r²SCAN", "program": "dft", "energy_above_hull_meV_per_atom": 114, "magnetic_order": "antiferromagnetic"}, "notes_on_the_results": {"notes": ["The free electrons' plasma energy is 2.01 eV (2.3 along a, 1.7 along b and 1.9 along c). The plasmon is given for light polarised along a, where the crystal conducts best. That polarisation's ε₁ first rises through zero at 0.44 eV, but with an ε₂ of 47 that is too damped to count as a plasmon. The lowest zero that is sharp, or has little loss, is the plasmon at 17.42 eV.", "Up to 8 eV, the mean ε₂ of the transitions between bands has a local peak of 43 at 1.2 eV. For light polarised along a, the ε₂ of the transitions between bands is already over 1 at 0.3 eV, the lowest energy that is looked at, so no onset is given. A clear window, in which it stays under 1 just above the plasmon, is looked for only where the plasmon lies under 5 eV.", "At 633 nm, depending on the polarisation, it reflects 59% along a, 55% along b and 50% along c, a contrast of 8 points by the unrounded values.", "The absorption of a small sphere of it in water has no strong, clear peak between 0.5 and 5 eV, but rises to 52 μm² per μm³ by 5 eV. The sphere's plasmon needs ε₁ near −3.5 and a small ε₂.", "From 4.59 eV to 5.40 eV, ε₁ is negative for one polarisation and positive for another, and that is the widest of several such stretches. But to count as hyperbolic it has to be larger in size than ε₂ in both, and no such range is 0.05 eV wide. Within that stretch it comes nearest at 4.80 eV, where ε is −3.7 + 11i along a, −2.1 + 11i along b and 1.5 + 8.5i along c."]}, "run_times": {"this_property": ["r²SCAN single point with independent-particle optics (8 atoms, 810 k-points, 405-point k-mesh for the optics, 122 bands, k·p interpolation between the k-points, spin-polarised): 76 s on 16 vCPUs (Intel Xeon)."]}}